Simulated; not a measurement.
{"formula": "K4AmO4", "space_group": "C2/m", "property": "band gap", "method": {"name": "HSE06, without phonons or spin–orbit coupling", "program": "our DFT code", "known_error": "We have no test on such magnets, and in our tests on four magnetic dioxides of actinides HSE06 missed the measured gap by 0.3 eV on average."}, "notes": ["With americium this gap may depend on the code: in our one test, of its diiodide, VASP's was 0.4 eV narrower than our DFT code's.", "HSE06 with spin–orbit coupling isn't set up here for magnets.", "Spin–orbit coupling, which is left out, splits a partly filled f shell, and may change this gap markedly.", "The remaining notes are on the crystal's structure and ground state.", "Nearly all the compounds of Am from which the hull is built are copies of like elements' compounds, so a missing competing phase is likelier than usual.", "A partly filled 5f shell has several states in r²SCAN, and a calculation can end in one that is up to 0.1 eV per atom above the lowest, with another gap and another ranking of the magnetic orders. In our tests against measurement, r²SCAN bound trivalent americium too weakly, by about 0.8 eV for each Am atom, and tetravalent by 0.4. So it can make americium divalent where it really isn't.", "r²SCAN puts the filled 5f levels of americium too high and the empty ones too low, so the real gap may be much wider than r²SCAN's, as it was by 1.5 to 2 eV in our tests of three dioxides.", "The ground state's two gaps alone don't show whether spin–orbit coupling has inverted the bands.", "r²SCAN can choose the wrong magnetic order, or give one to a crystal that really has none."], "caution": "The crystal's structure or ground state is in some doubt; see the notes after the results.", "values": {"band_gap_eV": 1.47, "gap_type": "direct", "valence_top_at": "Γ", "conduction_bottom_at": "Γ", "least_direct_gap_eV": 1.47, "band_gap_with_spin_orbit_eV": null}, "structure": {"cell": {"a": 12.613, "b": 3.678, "c": 8.837, "beta": 120.7}, "sites": [["K", "4i", 0.2084, 0, 0.8257], ["K", "4i", 0.3767, 0, 0.5955], ["Am", "2a", 0, 0, 0], ["O", "4i", 0.1737, 0, 0.2502], ["O", "4i", 0.4328, 0, 0.0947]], "relaxed_in": "r²SCAN", "starting_structure": "a guess, made by putting other elements into another crystal's structure, with its cell estimated from like compounds, by learned potentials and a fit to DFT's volumes"}, "ground_state": {"method": "r²SCAN", "program": "our DFT code", "energy_above_hull_meV_per_atom": 30, "band_gap_eV": 0.18, "band_gap_with_spin_orbit_eV": 0.1, "magnetic_order": "ferromagnetic", "kind_of_order_is_decided_in_this_method": false}, "notes_on_the_results": {"notes": ["Both edges belong to the majority spin.", "The remaining notes are on the crystal's structure and ground state.", "The ground state's moments on americium are the spins alone, without the orbital moments that spin–orbit coupling brings. The real moments on americium, and their order, may be quite different, or they may vanish.", "The magnetic order is undecided, since the lowest states are too close to rank with confidence."]}, "run_times": {"this_property": ["Our DFT code, HSE06 single point with band energies, 2 runs (9 atoms, 54 k-points, bands at 5 k-points, spin-polarised): 1.9 to 2.6 min each on 16 vCPUs (Intel Xeon).", "Our DFT code, PBEsol+U single point, 2 runs (9 atoms, 24 k-points, spin-polarised): 9 to 13 s each on 4 vCPUs (Intel Xeon).", "Our DFT code, PBEsol+U search for the lowest filling of the orbitals (9 atoms, 24 k-points, spin-polarised, light settings): 25 s on 4 vCPUs (Intel Xeon).", "Together these used 75 vCPU-minutes."]}}